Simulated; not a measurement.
{"formula": "CeCoCl6", "space_group": "P-1", "property": "refractive index and optical absorption", "method": {"name": "r²SCAN+U+rVV10 by independent particles, moved to HSE06's gap, without excitons, local fields, phonons or spin–orbit coupling", "program": "dft", "known_error": "We have no test on magnets, and in our tests on 54 other crystals with direct gaps over 1.2 eV, it missed the refractive index measured below the gap by 3% on average."}, "notes": ["The onsets share the error of HSE06's gap. In our tests on 44 magnetic insulators of 3d metals, HSE06 missed the measured gap, mostly an edge of absorption, by 0.7 eV on average, and was usually too wide.", "The remaining notes are on the crystal's structure and ground state.", "The crystal's structure is within 0.1 Å of space group C2/m.", "In our tests on five chlorides and bromides, the gap in r²SCAN with a U was up to 1.5 eV too narrow.", "r²SCAN+U+rVV10 can choose the wrong magnetic order, or give one to a crystal that really has none.", "With a U, an order of the d orbitals can distort a crystal far more than it really does."], "values": {"refractive_index_at_long_wavelengths": 2.0, "electronic_permittivity": 4.0, "refractive_index_at_589_nm": 2.14, "refractive_index_at_589_nm_by_polarisation": {"at 30° from b": 2.0, "at 44° from c": 2.19, "at 46° from c": 2.21}, "birefringence_at_long_wavelengths": 0.149, "birefringence_at_589_nm": 0.214, "abbe_number": null, "onset_of_direct_absorption_at_1_per_μm_eV": 2.7, "onset_above_band_gap_eV": 0.12, "onset_of_direct_absorption_at_10_per_μm_eV": 3.01, "direct_absorption_at_589_nm_per_μm": 0, "efficiency_of_an_ideal_solar_cell_0.5_μm_thick_by_direct_absorption_percent": 8.6}, "structure": {"cell": {"a": 6.265, "b": 6.28, "c": 6.286, "alpha": 98.84, "beta": 98.6, "gamma": 119.68}, "sites": [["Ce", "1a", 0, 0, 0], ["Co", "1h", 0.5, 0.5, 0.5], ["Cl", "2i", 0.1128, 0.4313, 0.2646], ["Cl", "2i", 0.2544, 0.2514, 0.7396], ["Cl", "2i", 0.4303, 0.1119, 0.2657]], "relaxed_in": "r²SCAN+U+rVV10 (U = 2.3 eV on Co)", "starting_structure": "a calculated one from the Alexandria database"}, "ground_state": {"method": "r²SCAN+U+rVV10", "program": "dft", "energy_above_hull_meV_per_atom": 61, "magnetic_order": "antiferromagnetic"}, "notes_on_the_results": {"notes": ["Every transition is moved up by 1.23 eV, which makes the least direct gap 2.59 eV, as in HSE06. That is also its band gap.", "The transition across r²SCAN+U+rVV10's least direct gap is forbidden or nearly so: its Kane energy 2|p|²/m is under 0.01 eV. No transition at that point up to 3.0 eV higher has a mean Kane energy of 1 eV.", "Some polarisation reaches 1 per μm at 2.69 eV, and at 2.89 eV all of them do, a spread of 0.19 eV. The first polarisation lies at 51° from c and the last at 37° from c, 87° apart.", "Up to 10 eV, the mean ε₂, smoothed by 0.1 eV, has peaks of 3.0 at 3.3 eV, 2.1 at 5.0 eV, 1.4 at 5.9 eV and 4.2 at 7.4 eV.", "The mean index rises by 0.1806 from 656 to 486 nm, for an Abbe number of 6.3, which doesn't count, since the crystal absorbs at or near those wavelengths.", "Sunlight (AM1.5G) offers 5.2 mA/cm² above the band gap of 2.59 eV, of which a film 500 nm thick on a mirror, with no reflection at its front, absorbs 4.1. With only the radiative loss of a perfect absorber with that gap, a film's efficiency would be 8.6%.", "In a magnet one shift for all transitions is crude, and those within an ion's own shell, which colour many such crystals, are missing. Local fields would lower the index and the absorption most for light polarised perpendicular to its layers. In our tests on four layered semiconductors, that index less the one within the layers was 0.2 to 0.6 too high, so a large birefringence may be half the real one, and a small one many times too small or of the wrong sign. r²SCAN+U+rVV10 misplaces the f levels of Ce, so the transitions from or to them are unreliable.", "The remaining notes are on the crystal's structure and ground state.", "The crystal's relaxation began in space group C2/m with 8 atoms in the primitive cell, and didn't keep that symmetry."]}, "run_times": {"this_property": ["HSE06 single point with band energies (16 atoms, 18 k-points, bands at 7 k-points, spin-polarised): 48 min on 16 vCPUs (Intel Xeon).", "r²SCAN+U+rVV10 single point with independent-particle optics, 2 runs (16 atoms, 96 k-points, spin-polarised): 2.3 min (1 k-point for the optics, 59 empty bands) and 38 min (109 empty bands, k·p interpolation between the k-points) on 16 vCPUs (Intel Xeon).", "Together these used 23 vCPU-hours."]}}